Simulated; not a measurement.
{"formula": "Sc4HfRu", "space_group": "P4/mmm", "property": "optical response and colour of a metal", "method": {"name": "r²SCAN", "program": "dft", "known_error": "In our tests on 21 metals, its reflectance near 633 nm missed the measured one by 4 percentage points in the median, but by 19 to 28 in copper, TiN and AuAl₂, and in an earlier test by 38 in VN."}, "notes": ["The spectrum is that of independent particles, without local fields or spin–orbit coupling. The free electrons' damping isn't calculated, but taken as 0.1 eV. The transitions between bands are smeared by 0.1 eV, and their lifetimes, which would smooth peaks and dips, are left out.", "A reflectance is a flat surface's at normal incidence, and the colour is that of its mirror reflection in daylight. They and ε are means over polarisations. The film is free-standing and has that mean ε, and the sunlight is AM1.5G. The sphere is far smaller than the wavelength, and a value for a range is a mean over photon energy. The dip is the lowest clear local minimum from 390 to 750 nm, and its place is only rough.", "The lowest plasmon is taken as the first energy at which ε₁ rises through zero with an ε₂ under 2, or under 5 if that zero is sharp. The strongest peak of energy loss can lie far higher. Over 8 eV ε₁ often grazes zero, so the plasmon can be many eV wide, and another zero could have counted. Its energy hasn't been tested against measurement."], "structure": {"cell": {"a": 3.233, "c": 12.585}, "sites": [["Sc", "2g", 0, 0, 0.3796], ["Sc", "2h", 0.5, 0.5, 0.1719], ["Hf", "1a", 0, 0, 0], ["Ru", "1d", 0.5, 0.5, 0.5]], "relaxed_in": "r²SCAN", "starting_structure": "a calculated one from the Alexandria database"}, "values": {"unscreened_plasma_energy_of_free_electrons_eV": 2.64, "least_unscreened_plasma_energy_over_polarisations_eV": 1.76, "polarisation_of_plasmon_and_onset": "across c", "lowest_plasmon_eV": 13.32, "interband_onset_eV": null, "reflectance_percent": {"450 nm": 46, "550 nm": 44, "633 nm": 51, "650 nm": 52}, "permittivity_at_633_nm": {"ε1": -2.4, "ε2": 13}, "dip_in_reflectance": {"wavelength_nm": 400, "reflectance_percent": 42}, "interband_ε2": {"0.5 eV": 73, "0.75 eV": 52, "1 eV": 32, "1.25 eV": 32, "1.5 eV": 23, "2 eV": 13, "3 eV": 12, "5 eV": 7.7}, "plasmonic_quality_−ε1/ε2_at_633_nm": 0.18, "colour_CIELAB": {"L*": 73, "a*": 5, "b*": 0, "C*": 5}, "sunlight_absorbed_by_an_opaque_piece_percent": 44, "daylight_through_a_10_nm_film_percent": 34, "width_of_hyperbolic_range_eV": 0.0, "absorption_of_a_small_sphere_in_water_um2_per_um3": {"400 to 700 nm": 19, "700 to 1350 nm": 5.4}, "mean_interband_ε2_from_800_to_2500_nm": 41}, "ground_state": {"method": "r²SCAN", "program": "dft", "energy_above_hull_meV_per_atom": 79, "magnetic_order": "none"}, "notes_on_the_results": {"notes": ["The free electrons' plasma energy is 2.64 eV (3.0 across c and 1.8 along c). The plasmon is given for light polarised across c, where the crystal conducts best. That polarisation's ε₁ first rises through zero at 0.91 eV, but with an ε₂ of 26 that is too damped to count as a plasmon. The lowest zero that is sharp, or has little loss, is the plasmon at 13.32 eV.", "Up to 8 eV, the mean ε₂ of the transitions between bands has a local peak of 4.1 at 7.0 eV. For light polarised across c, the ε₂ of the transitions between bands is already over 1 at 0.3 eV, the lowest energy that is looked at, so no onset is given. A clear window, in which it stays under 1 just above the plasmon, is looked for only where the plasmon lies under 5 eV.", "At 633 nm, depending on the polarisation, it reflects 54% across c and 44% along c, a contrast of 10 points.", "The absorption of a small sphere of it in water has no strong, clear peak between 0.5 and 5 eV, but rises to 68 μm² per μm³ by 5 eV. The sphere's plasmon needs ε₁ near −3.5 and a small ε₂.", "From 3.35 eV to 4.24 eV, ε₁ is negative for one polarisation and positive for another, and that is the widest of several such stretches. But to count as hyperbolic it has to be larger in size than ε₂ in both, and no such range is 0.05 eV wide. Within that stretch it comes nearest at 3.44 eV, where ε is −0.80 + 13i across c and 3.6 + 10i along c."]}, "run_times": {"this_property": ["r²SCAN single point with independent-particle optics (6 atoms, 484 k-points, 242-point k-mesh for the optics, 112 bands, k·p interpolation between the k-points): 56 s on 4 vCPUs (AMD EPYC)."]}}